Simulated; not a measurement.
{"material": "Cu(111) on K-ended KMgF₃(001) (cubic perovskite structure)", "family": "metal films on oxides and halides", "design": {"metal": "Cu(111)", "substrate": "KMgF3(001):K"}, "interface": "Cu(111) on K-ended KMgF₃(001) (cubic perovskite structure)", "metal_structure": "fcc", "model": "A clean film on a clean face, at 0 K. It is strained to a common cell with at least six of its atoms to a layer, and never to a smaller one or a multiple of that, even where the two lattices match, so it usually meets the face at many different sites. The work of adhesion is the work to part them, or twice the metal's surface energy if that is less. The contact angle follows from it by the Young–Dupré equation.", "method": "r²SCAN+rVV10 with PAW, in the DFT code. The learned potential PET-MAD searched for the face's reconstruction and the film's placing, and DFT relaxed the lowest that it found, with the ceramic's lower half held and the film's outer layers rigid. There is no dipole correction. Each material's crystal, the ceramic's surface energy and the metal's were calculated once beforehand, and aren't among this design's timed runs. The crystals are from the DFT code, and a surface energy whose method isn't given above is from the DFT code.", "check_against_measurements": {"summary": "The work of adhesion was compared with published wetting, mostly read at second hand (Harding 1970, Ogino 1973, Li 1992, Gladkikh 2015, and others). Nearly all is of liquid drops, whose works were divided by 0.78, the median ratio of the liquids' measured tensions to the calculated surface energies. On 46 pairs, changes were 0.73 J/m² off, against 0.84 for predicting none, but changes of substrate alone were no better than predicting none, and Fe, Co and Ni on silica came out about 1 J/m² too low. So the least change is supported only for a change of metal. A single contact angle, fitted to all pairs, does better, at 0.60. Pairs that reacted in the laboratory were left out, though some are allowed here, such as Ti on MgO. The angle was not scored, and the height and the barrier are unchecked. Three pairs that were found later, on Y₂O₃ and BaTiO₃, were missed by 0.4 to 0.6 J/m², and leave those figures nearly as they are. Only 16 of the listed crystals were compared, so the rest are unchecked, as are films of Sb, Bi and compounds.", "properties": {"work of adhesion": {"bar": "missed, with an error in a change of 0.73 J/m² where at most 0.45 was allowed, and 73% of signs right where 80% were needed", "least_change_taken_as_resolved": "0.8 J/m²"}}, "failed": {"a work of adhesion's change between two substrates": "an error in a change of 0.68 J/m², against a bar of 0.45 and 0.60 for predicting no change"}}, "warnings": ["This face's ending names its highest atoms, or an ionic crystal's highest cation, which needn't make up its whole outer plane."], "work_of_adhesion_J_per_m2": 0.32, "work_to_part_J_per_m2": 0.32, "work_to_part_before_sides_relax_J_per_m2": 0.34, "work_to_part_by_PET_MAD_J_per_m2": 0.1, "given_back_as_sides_relax_J_per_m2": {"film": 0.01, "ceramic": 0.0}, "contact_angle_degrees": 146, "metal_surface_energy_J_per_m2": 1.85, "ceramic_surface_energy_mean_of_both_faces_J_per_m2": 0.71, "first_layer_above_highest_ceramic_atom_angstrom": 3.01, "first_layer_to_nearest_ceramic_atom": {"Cu–K": {"least_angstrom": 3.23, "mean_angstrom": 3.55, "film_atoms": 15, "film_atoms_near_the_least": 10, "near_means_within_angstrom": 0.35}, "Cu–F": {"least_angstrom": 2.89, "mean_angstrom": 3.42, "film_atoms": 15, "film_atoms_near_the_least": 3, "near_means_within_angstrom": 0.35}, "Cu–Mg": {"least_angstrom": 4.88, "mean_angstrom": 5.26, "film_atoms": 15, "film_atoms_near_the_least": 7, "near_means_within_angstrom": 0.35}}, "in_the_top_angstrom_of_a_cell_of_the_bare_face": "1 F and 1 K", "area_angstrom2": 78.5, "film_principal_strains": [-0.0048, -0.0423], "angle_as_laid_between_film_shortest_in_plane_bond_and_face_shortest_repeat_degrees": 12.5, "k_mesh": [3, 3, 1], "electron_barrier_with_HSE06_edges_eV": 5.52, "ceramic_HSE06_gap_on_its_mesh_eV": 9.71, "barrier_range_over_the_middle_atoms_eV": 0.12, "barrier_definition": "The bulk's HSE06 conduction edge, lined up on the electrostatic potential at the slab's middle atoms, less the slab's r²SCAN+rVV10 Fermi level. The range is the span of those atoms' line-ups. That span is between single sites of a thin, relaxed slab, and isn't the mean's error. In 173 test designs the innermost atoms alone moved the mean by at most about 0.25 eV.", "crystals": ["KMgF₃ is indexed in Pm-3m, with a = 3.962 Å, as DFT relaxed it. It started from the Crystallography Open Database's entry 9006966, which PET-MAD relaxed first."], "structure_relaxed_by_PET_MAD": {"cell_angstrom": [[3.962, 7.924, 0.0], [-7.924, 3.962, 0.0], [0.0, 0.0, 30.413]], "elements": ["K", "K", "K", "K", "K", "F", "F", "F", "F", "F", "Mg", "Mg", "Mg", "Mg", "Mg", "F", "F", "F", "F", "F", "F", "F", "F", "F", "F", "K", "K", "K", "K", "K", "F", "F", "F", "F", "F", "Mg", "Mg", "Mg", "Mg", "Mg", "F", "F", "F", "F", "F", "F", "F", "F", "F", "F", "K", "K", "K", "K", "K", "F", "F", "F", "F", "F", "Mg", "Mg", "Mg", "Mg", "Mg", "F", "F", "F", "F", "F", "F", "F", "F", "F", "F", "Cu", "Cu", "Cu", "Cu", "Cu", "Cu", "Cu", "Cu", "Cu", "Cu", "Cu", "Cu", "Cu", "Cu", "Cu", "Cu", "Cu", "Cu", "Cu", "Cu", "Cu", "Cu", "Cu", "Cu", "Cu", "Cu", "Cu", "Cu", "Cu", "Cu", "Cu", "Cu", "Cu", "Cu", "Cu", "Cu", "Cu", "Cu", "Cu", "Cu", "Cu", "Cu", "Cu", "Cu", "Cu", "Cu", "Cu", "Cu", "Cu", "Cu", "Cu", "Cu", "Cu", "Cu", "Cu", "Cu", "Cu", "Cu", "Cu", "Cu"], "positions_angstrom": [[-3.963, 3.954, 15.428], [-3.955, 7.911, 15.44], [-7.917, 3.963, 15.422], [0.002, 3.949, 15.426], [0.006, 7.922, 15.438], [-1.978, 1.98, 15.492], [-1.98, 5.948, 15.503], [-1.967, 9.896, 15.498], [-5.937, 5.941, 15.497], [1.99, 5.941, 15.522], [-1.978, 1.978, 13.523], [-1.976, 5.942, 13.529], [-1.977, 9.9, 13.526], [-5.938, 5.942, 13.525], [1.986, 5.94, 13.536], [-3.958, 1.977, 13.483], [-3.958, 5.94, 13.488], [-3.959, 9.901, 13.498], [0.004, 1.978, 13.487], [0.006, 5.939, 13.5], [-1.978, 3.961, 13.492], [-1.977, 7.92, 13.489], [-5.94, 3.959, 13.491], [1.984, 3.961, 13.497], [1.986, 7.919, 13.495], [-3.959, 3.96, 11.525], [-3.959, 7.921, 11.527], [0.003, -0.004, 11.525], [0.003, 3.96, 11.526], [0.003, 7.92, 11.527], [-1.979, 1.979, 11.513], [-1.977, 5.942, 11.514], [-1.984, 9.904, 11.514], [-5.941, 5.943, 11.513], [1.982, 5.941, 11.518], [-1.981, 1.981, 9.528], [-1.981, 5.943, 9.528], [-1.981, 9.905, 9.528], [-5.943, 5.943, 9.528], [1.981, 5.943, 9.528], [-3.962, 1.981, 9.528], [-3.962, 5.943, 9.528], [-3.962, 9.905, 9.528], [0.0, 1.981, 9.528], [0.0, 5.943, 9.528], [-1.981, 3.962, 9.528], [-1.981, 7.924, 9.528], [-5.943, 3.962, 9.528], [1.981, 3.962, 9.528], [1.981, 7.924, 9.528], [-3.962, 3.962, 7.5], [-3.962, 7.924, 7.5], [-7.924, 3.962, 7.5], [0.0, 3.962, 7.5], [0.0, 7.924, 7.5], [-1.981, 1.981, 7.549], [-1.981, 5.943, 7.549], [-1.981, 9.905, 7.549], [-5.943, 5.943, 7.549], [1.981, 5.943, 7.549], [-1.981, 1.981, 5.614], [-1.981, 5.943, 5.614], [-1.981, 9.905, 5.614], [-5.943, 5.943, 5.614], [1.981, 5.943, 5.614], [-3.962, 1.981, 5.5], [-3.962, 5.943, 5.5], [-3.962, 9.905, 5.5], [0.0, 1.981, 5.5], [0.0, 5.943, 5.5], [-1.981, 3.962, 5.5], [-1.981, 7.924, 5.5], [-5.943, 3.962, 5.5], [-5.943, 7.924, 5.5], [1.981, 7.924, 5.5], [-1.076, 11.499, 18.715], [-1.605, 9.121, 18.649], [1.83, 14.666, 18.645], [1.303, 12.289, 18.704], [-2.923, 13.083, 18.681], [-3.452, 10.704, 18.704], [-3.98, 8.328, 18.741], [-0.545, 13.874, 18.673], [-4.772, 14.665, 18.698], [-5.304, 12.29, 18.703], [-5.832, 9.91, 18.59], [-2.395, 15.459, 18.694], [0.774, 9.912, 18.665], [-7.678, 11.5, 18.74], [-4.244, 17.044, 18.71], [-0.088, 12.505, 20.78], [-0.616, 10.121, 20.764], [-1.155, 7.748, 20.768], [2.29, 13.3, 20.776], [-1.935, 14.089, 20.772], [-2.467, 11.714, 20.78], [-2.987, 9.338, 20.784], [0.441, 14.877, 20.771], [-3.787, 15.672, 20.779], [-4.312, 13.294, 20.775], [-4.851, 10.91, 20.757], [-1.414, 16.47, 20.773], [-6.165, 14.881, 20.773], [-6.689, 12.51, 20.788], [-7.212, 10.127, 20.771], [0.898, 13.509, 22.858], [0.37, 11.132, 22.858], [-0.158, 8.755, 22.858], [-0.687, 6.378, 22.858], [-0.951, 15.094, 22.858], [-1.479, 12.717, 22.858], [-2.007, 10.34, 22.858], [-2.536, 7.962, 22.858], [-2.8, 16.679, 22.858], [-3.328, 14.302, 22.858], [-3.856, 11.925, 22.858], [-4.385, 9.547, 22.858], [-5.177, 15.887, 22.858], [-5.705, 13.509, 22.858], [-6.234, 11.132, 22.858], [-1.039, 11.396, 24.914], [-1.567, 9.019, 24.914], [1.867, 14.566, 24.914], [1.338, 12.189, 24.914], [-2.888, 12.981, 24.914], [-3.416, 10.604, 24.914], [-3.944, 8.227, 24.914], [-0.511, 13.774, 24.914], [-4.737, 14.566, 24.914], [-5.265, 12.189, 24.914], [-5.794, 9.812, 24.914], [-2.36, 15.358, 24.914], [0.81, 9.812, 24.914], [-7.642, 11.396, 24.914], [-4.209, 16.943, 24.914]]}, "structure_relaxed_by_DFT": {"cell_angstrom": [[3.962, 7.924, 0.0], [-7.924, 3.962, 0.0], [0.0, 0.0, 30.413]], "elements": ["K", "K", "K", "K", "K", "F", "F", "F", "F", "F", "Mg", "Mg", "Mg", "Mg", "Mg", "F", "F", "F", "F", "F", "F", "F", "F", "F", "F", "K", "K", "K", "K", "K", "F", "F", "F", "F", "F", "Mg", "Mg", "Mg", "Mg", "Mg", "F", "F", "F", "F", "F", "F", "F", "F", "F", "F", "K", "K", "K", "K", "K", "F", "F", "F", "F", "F", "Mg", "Mg", "Mg", "Mg", "Mg", "F", "F", "F", "F", "F", "F", "F", "F", "F", "F", "Cu", "Cu", "Cu", "Cu", "Cu", "Cu", "Cu", "Cu", "Cu", "Cu", "Cu", "Cu", "Cu", "Cu", "Cu", "Cu", "Cu", "Cu", "Cu", "Cu", "Cu", "Cu", "Cu", "Cu", "Cu", "Cu", "Cu", "Cu", "Cu", "Cu", "Cu", "Cu", "Cu", "Cu", "Cu", "Cu", "Cu", "Cu", "Cu", "Cu", "Cu", "Cu", "Cu", "Cu", "Cu", "Cu", "Cu", "Cu", "Cu", "Cu", "Cu", "Cu", "Cu", "Cu", "Cu", "Cu", "Cu", "Cu", "Cu", "Cu"], "positions_angstrom": [[-3.963, 3.962, 15.362], [-3.96, 7.921, 15.367], [-7.919, 3.966, 15.362], [-0.004, 3.958, 15.365], [0.001, 7.928, 15.365], [-1.985, 1.984, 15.477], [-1.986, 5.957, 15.485], [-1.972, 9.894, 15.481], [-5.945, 5.94, 15.478], [1.988, 5.943, 15.507], [-1.982, 1.981, 13.503], [-1.981, 5.945, 13.506], [-1.98, 9.904, 13.504], [-5.943, 5.943, 13.504], [1.982, 5.943, 13.514], [-3.962, 1.981, 13.469], [-3.962, 5.944, 13.473], [-3.962, 9.905, 13.483], [-0.0, 1.982, 13.473], [0.002, 5.943, 13.486], [-1.98, 3.964, 13.477], [-1.98, 7.924, 13.47], [-5.944, 3.961, 13.475], [1.981, 3.964, 13.482], [1.982, 7.922, 13.481], [-3.962, 3.962, 11.496], [-3.962, 7.925, 11.497], [-0.0, -0.001, 11.497], [0.001, 3.963, 11.497], [0.001, 7.923, 11.497], [-1.98, 1.98, 11.51], [-1.978, 5.942, 11.511], [-1.984, 9.906, 11.51], [-5.943, 5.945, 11.51], [1.981, 5.943, 11.514], [-1.981, 1.981, 9.528], [-1.981, 5.943, 9.528], [-1.981, 9.905, 9.528], [-5.943, 5.943, 9.528], [1.981, 5.943, 9.528], [-3.962, 1.981, 9.528], [-3.962, 5.943, 9.528], [-3.962, 9.905, 9.528], [0.0, 1.981, 9.528], [0.0, 5.943, 9.528], [-1.981, 3.962, 9.528], [-1.981, 7.924, 9.528], [-5.943, 3.962, 9.528], [1.981, 3.962, 9.528], [1.981, 7.924, 9.528], [-3.962, 3.962, 7.5], [-3.962, 7.924, 7.5], [-7.924, 3.962, 7.5], [0.0, 3.962, 7.5], [0.0, 7.924, 7.5], [-1.981, 1.981, 7.549], [-1.981, 5.943, 7.549], [-1.981, 9.905, 7.549], [-5.943, 5.943, 7.549], [1.981, 5.943, 7.549], [-1.981, 1.981, 5.614], [-1.981, 5.943, 5.614], [-1.981, 9.905, 5.614], [-5.943, 5.943, 5.614], [1.981, 5.943, 5.614], [-3.962, 1.981, 5.5], [-3.962, 5.943, 5.5], [-3.962, 9.905, 5.5], [0.0, 1.981, 5.5], [0.0, 5.943, 5.5], [-1.981, 3.962, 5.5], [-1.981, 7.924, 5.5], [-5.943, 3.962, 5.5], [-5.943, 7.924, 5.5], [1.981, 7.924, 5.5], [-1.073, 11.491, 18.549], [-1.604, 9.115, 18.471], [1.834, 14.656, 18.464], [1.304, 12.282, 18.54], [-2.921, 13.076, 18.514], [-3.448, 10.698, 18.536], [-3.977, 8.322, 18.572], [-0.545, 13.868, 18.517], [-4.771, 14.659, 18.529], [-5.301, 12.283, 18.534], [-5.828, 9.905, 18.397], [-2.394, 15.453, 18.528], [0.779, 9.905, 18.501], [-7.675, 11.492, 18.569], [-4.241, 17.037, 18.545], [-0.092, 12.507, 20.608], [-0.621, 10.122, 20.59], [-1.156, 7.75, 20.589], [2.286, 13.303, 20.599], [-1.939, 14.092, 20.599], [-2.47, 11.716, 20.606], [-2.989, 9.341, 20.605], [0.441, 14.88, 20.597], [-3.79, 15.674, 20.606], [-4.317, 13.297, 20.602], [-4.854, 10.912, 20.582], [-1.417, 16.474, 20.594], [-6.168, 14.883, 20.6], [-6.692, 12.512, 20.61], [-7.212, 10.128, 20.594], [0.895, 13.511, 22.68], [0.367, 11.133, 22.68], [-0.162, 8.756, 22.68], [-0.69, 6.379, 22.68], [-0.954, 15.096, 22.68], [-1.482, 12.718, 22.68], [-2.01, 10.341, 22.68], [-2.539, 7.964, 22.68], [-2.803, 16.68, 22.68], [-3.331, 14.303, 22.68], [-3.86, 11.926, 22.68], [-4.388, 9.548, 22.68], [-5.18, 15.888, 22.68], [-5.708, 13.511, 22.68], [-6.237, 11.133, 22.68], [-1.042, 11.398, 24.736], [-1.57, 9.02, 24.736], [1.864, 14.567, 24.736], [1.335, 12.19, 24.736], [-2.891, 12.982, 24.736], [-3.419, 10.605, 24.736], [-3.948, 8.228, 24.736], [-0.514, 13.775, 24.736], [-4.74, 14.567, 24.736], [-5.268, 12.19, 24.736], [-5.797, 9.813, 24.736], [-2.363, 15.36, 24.736], [0.807, 9.813, 24.736], [-7.646, 11.398, 24.736], [-4.212, 16.944, 24.736]]}, "run_times": ["search of a film's placings with PET-MAD (135 atoms): 123 s on 16 vCPUs (AMD EPYC).", "r²SCAN+rVV10 relaxation of a slab, 5 runs (60 to 135 atoms): 37 to 237 s each on 16 vCPUs (AMD EPYC).", "r²SCAN+rVV10 relaxation of a joined cell (135 atoms): 352 s on 16 vCPUs (AMD EPYC).", "r²SCAN+rVV10 relaxation of a bare slab, 2 runs (75 atoms): 132 to 133 s each on 16 vCPUs (Intel Xeon).", "r²SCAN+rVV10 relaxation of a bare film in the DFT code, 2 runs (60 atoms): 171 to 234 s each on 16 vCPUs (Intel Xeon).", "r²SCAN+rVV10 single point of a crystal (5 atoms): 4 s on 16 vCPUs (AMD EPYC).", "HSE06 single point of a crystal (5 atoms): 10 s on 16 vCPUs (AMD EPYC).", "r²SCAN+rVV10 single point of a joined cell (135 atoms): 65 s on 16 vCPUs (AMD EPYC)."]}